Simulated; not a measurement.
{"formula": "Ag2S", "space_group": "Cmcm", "property": "electronic permittivity and Born charges", "method": {"name": "HSE06 perturbation theory, with the ions held, on the structure from r²SCAN", "program": "dft", "known_error": "In our tests of HSE06 on 19 crystals without moments, the electronic permittivity was typically 2% from the measured one, and at worst 35% too low."}, "notes": ["The indices and the reflectance, at normal incidence, hold well below the gap and above the vibrations, and the polarisability is by Clausius and Mossotti's relation. A single permittivity is a mean over directions, and the single index and the reflectance follow from the mean electronic permittivity. The principal indices are listed lowest first, and the birefringence is their spread.", "Tensors have x along a and y in the plane of a and b, and a Born tensor is that of the atom at its site's listed position, with a row for each direction of the field. An element's sites are numbered in the structure's order.", "The structure's stability wasn't tested in HSE06.", "The remaining notes are on the crystal's structure and ground state.", "r²SCAN puts Cu's and Ag's filled d levels too high, so such a compound's gap is typically 0.6 to 1.1 eV too narrow, and can close."], "caution": "Some of these results are doubtful; see the notes after them.", "structure": {"cell": {"a": 4.761, "b": 6.962, "c": 7.379}, "sites": [["Ag", "4a", 0, 0, 0], ["Ag", "4c", 0, 0.3869, 0.25], ["S", "4c", 0, 0.775, 0.25]], "relaxed_in": "r²SCAN", "starting_structure": "a calculated one from the Materials Project"}, "values": {"electronic_permittivity": 7.38, "refractive_index": 2.72, "principal_refractive_indices": [2.586, 2.735, 2.823], "birefringence": 0.236, "reflectance_below_the_gap": 0.213, "electronic_polarisability_Å3_per_formula_unit": 9.93, "electronic_permittivity_tensor": [[7.97, 0, 0], [0, 7.48, 0], [0, 0, 6.69]], "born_charges_e": [{"site": "Ag1", "mean": 0.82, "tensor": [[0.54, 0, 0], [0, 0.83, -0.12], [0, -0.24, 1.07]]}, {"site": "Ag2", "mean": 1.03, "tensor": [[1.43, 0, 0], [0, 1.16, 0], [0, 0, 0.51]]}, {"site": "S", "mean": -1.85, "tensor": [[-1.97, 0, 0], [0, -1.99, 0], [0, 0, -1.58]]}]}, "measured": ["Measured on Ag2S (P21/c): refractive index 3.55 (at 589 nm).", "Measured on Ag2S (P21/c): refractive index 3.55 (at 589 nm, only one index listed)."], "ground_state": {"method": "r²SCAN", "program": "dft", "energy_above_hull_meV_per_atom": 0, "magnetic_order": "none"}, "notes_on_the_results": {"notes": ["Those differ slightly, which adds to the error of any difference between the runs, and can by itself fail a check.", "The field's first k-mesh was too coarse, so HSE06's response is from a finer one.", "Where the gap without exact exchange is narrow or closed, as it is here, HSE06's electronic permittivity can be far off.", "The remaining notes are on the crystal's structure and ground state.", "The crystal's relaxation began in space group P2_1/c with 12 atoms in the primitive cell, and ended within 0.03 Å of the higher symmetry of space group Cmcm.", "Only estimates put some other structures of this formula higher, so one may still be lower. They rest partly on a stored DFT result in the DFT code's r²SCAN+rVV10, shifted by a fit to the scale of the DFT code's r²SCAN, and partly on a structure that a learned potential relaxed, and DFT didn't."]}, "run_times": {"this_property": ["HSE06 single point (6 atoms, 48 k-points): 13 s on 16 vCPUs (AMD EPYC).", "HSE06 DFPT permittivity and Born charges with their ground state (6 atoms, 48 k-points): 77 min on 16 vCPUs (AMD EPYC).", "r²SCAN DFPT permittivity and Born charges with their ground state (6 atoms, 48 k-points): 67 s on 4 vCPUs (AMD EPYC).", "r²SCAN DFPT permittivity and Born charges with their ground state (6 atoms, 144 k-points, 600-point k-mesh for the density and further k-points of its own for the field's response): 35 s on 16 vCPUs (AMD EPYC).", "HSE06 DFPT permittivity and Born charges with their ground state (6 atoms, 144 k-points, further k-points of its own for the field's response): 65 s on 32 vCPUs (AMD EPYC).", "Together these used 21 vCPU-hours."]}}